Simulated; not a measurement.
{"kind": "a ferroelectric domain wall's energy and its barrier to moving", "material": "Hf₀.₅Zr₀.₅O₂ (ordered, in planes that alternate along a)", "phase": "the polar orthorhombic phase (Pca2₁), with its long axis a, its polar and spacer layers of oxygen stacked along b, and its polar axis c. Its non-polar parent is taken as the cubic fluorite", "condition": "on its own relaxed lattice", "wall": "180° wall on (110), with the tetragonal pattern kept and the polar layers shifted by half a cell", "domains": "B is A under the operation (a,−b,−c) about a cation's site of the cubic fluorite. The tetragonal pattern is the oxygen columns' alternating shift along a.", "route": "As the wall moves, each oxygen stays within its own tetrahedron of cations.", "method": "Plane-wave PAW DFT at 0 K, with no applied field and no zero-point energy, in our DFT code, whose builds are named with the runs below. The main method is r²SCAN+rVV10, on whose forces the structures were relaxed. The periodic cell has 180 sites and two walls, and is 55 Å long. Its first two vectors are the single domain's, and its third was free. The two domains were joined at a plane and relaxed, from 1 start. The learned potential PET-MAD then relaxed 15 shaken or shifted copies of one wall, and found no other low form that passed our tests. The step is a climbing elastic band of 7 images, on which one wall moves by 3.64 Å to its next like place, everywhere at once. PET-MAD relaxed 6 starting paths, and DFT 1 of them, with steps that the potential proposed. For those starts and steps, a rough term for long-range electric fields was added to the potential. All that was done again in r²SCAN and PBEsol, each from its own relaxed crystal. The values in LDA and HSE06 are single points on the main method's structures, stretched to each one's own lattice, which tend to agree better than separate relaxations would. Our DFT code's energies are on a 4×3×1 k-mesh through Γ, where the relaxations had it shifted, at a cutoff of 540 eV (510 in HSE06). Its search for lower electronic states was on for each of those points, which were closed shells, without spin. A real wall moves far more easily, by small nuclei and with the help of heat.", "numerical_checks": "In a few early wurtzites and PbTiO₃, VASP's wall energies and barriers on the same structures lay within 3% of these. In 19 walls a search three times as wide changed no energy by over 0.1%, and lowered no barrier by over 3.4 mJ/m² (7%). In short cells of 17 wurtzites and PbTiO₃ the RPA's wall energies lay 3 to 14% over r²SCAN's, and its barriers within 9%. In AgI, CuI and CuBr its energies were 25 to 290% higher, and its barriers up to 41%. In nine fluorites its energies lay within 3%, but for the Pbca wall's, which were about 10 mJ/m² (35 to 71%) lower, and its barriers were up to 54% higher. In longer cells GaN's values moved by under 1%, and the energy and barrier of PbTiO₃'s 90° wall by 1.5 and 11%.", "series": ["Domain walls in Hf₀.₅Zr₀.₅O₂ (ordered, in planes that alternate along a), on its own relaxed lattice, changing the wall", "The 180° wall on (110), with the tetragonal pattern kept and the polar layers shifted by half a cell, moving so that each oxygen stays within its own tetrahedron of cations, in crystals of the fluorite family on their own lattices, changing the crystal"], "lab_check": "No measured wall energy, barrier or binding energy was found for HfO₂ or ZrO₂, so these values are unchecked. Of the first twelve 180° walls calculated in Hf₀.₅Zr₀.₅O₂, the main method's lowest is the one that is locally Pbca, which is the one that has been imaged (PMC8814215). That is a weak test, since earlier calculations agree. A preprint's line scans find more La at two of HfO₂'s walls than in the domains (arXiv:2603.15041), and our mark, set beforehand, was that La paired with a vacancy binds by over 0.05 eV at more than half of the walls. It does so at four of the six that were calculated, one of them by only 0.07 eV, and the other two give no binding, since the vacancy hops. That too is weak, as it tests only a sign, and our rule for telling a hop was settled after those runs.", "wall_energy_mJ_per_m2": {"r²SCAN+rVV10": 398.6, "r²SCAN": 362.9, "PBEsol": 372.9, "LDA": 413.1, "HSE06": 343.5}, "barrier_to_one_step_mJ_per_m2": {"r²SCAN+rVV10": 25.4, "r²SCAN": 23.4, "PBEsol": 26.5, "LDA": 31.0, "HSE06": 20.5}, "agreement": "The methods agree on the sign of the wall's energy, and span 17% of the largest value. The methods agree on the sign of the barrier, and span 34% of the largest value.", "frame": "The wall lies in the xy plane, with the domain A above it and B below, and a step moves it upwards, so that B grows. From the non-polar parent, A's cations are shifted against its anions towards +x, and B's towards −x, and at a 90° wall both towards +z as well. A row is a line of atoms along x.", "in_r²SCAN+rVV10": {"single_domain": {"lattice_Å": {"a": 5.251, "b": 5.039, "c": 5.063}, "change_of_polarisation_as_the_wall_passes_by_Berry_phases_µC_per_cm2": 108.0}, "expansion_across_the_wall_pm": 8, "offset_of_A's_cation_lattice_from_B's_along_x_and_y_pm": [-13, -5], "rows_across_the_wall": {"columns": "element, height above the wall (Å), shift along x (Å) from the middle of its four cations in the cubic parent", "rows": ["O -8.2 0.556", "O -8.2 0.011", "O -6.4 0.006", "O -6.4 0.537", "O -4.5 0.471", "O -4.5 0.000", "O -2.7 0.035", "O -2.7 0.462", "O -0.9 0.197", "O -0.9 0.009", "O 0.9 -0.209", "O 0.9 -0.005", "O 2.7 -0.041", "O 2.7 -0.452", "O 4.5 -0.471", "O 4.5 -0.002", "O 6.4 -0.005", "O 6.4 -0.537", "O 8.2 -0.553", "O 8.2 -0.010"]}, "bonds_and_charges": {"about": "An ion's neighbours are the counter-ions within 1.27 times the mean of its three shortest bonds.", "in_a_domain": {"Zr": {"ions_by_number_of_neighbours": {"7": 2}, "shortest_mean_longest_bond_Å": [2.036, 2.159, 2.252], "least_and_most_Bader_charge": [2.69, 2.69]}, "Hf": {"ions_by_number_of_neighbours": {"7": 2}, "shortest_mean_longest_bond_Å": [2.029, 2.144, 2.231], "least_and_most_Bader_charge": [2.73, 2.73]}, "O": {"least_and_most_Bader_charge": [-1.36, -1.34]}}, "within_2.9_Å_of_the_wall": {"Hf": {"ions_by_number_of_neighbours": {"7": 3, "8": 1}, "shortest_mean_longest_bond_Å": [2.028, 2.173, 2.553], "least_and_most_Bader_charge": [2.73, 2.75]}, "Zr": {"ions_by_number_of_neighbours": {"7": 3, "8": 1}, "shortest_mean_longest_bond_Å": [2.038, 2.186, 2.525], "least_and_most_Bader_charge": [2.69, 2.7]}, "O": {"least_and_most_Bader_charge": [-1.38, -1.32]}}, "the_same_at_the_top_of_the_step": {"Zr": {"ions_by_number_of_neighbours": {"7": 4}, "shortest_mean_longest_bond_Å": [2.029, 2.178, 2.439], "least_and_most_Bader_charge": [2.68, 2.7]}, "Hf": {"ions_by_number_of_neighbours": {"7": 4}, "shortest_mean_longest_bond_Å": [2.018, 2.163, 2.478], "least_and_most_Bader_charge": [2.73, 2.74]}, "O": {"least_and_most_Bader_charge": [-1.39, -1.32]}}}, "step": {"wall's_area_in_the_cell_Å2": 36.8, "images'_energies_meV": [0, 11, 31, 53, 59, 52, 29, 10, 0], "share_of_the_step's_dipole_by_formal_charges": [0.0, 0.11, 0.24, 0.37, 0.5, 0.63, 0.76, 0.89, 1.0], "furthest_move": "O, by 0.70 Å", "order": "The cell's 2 moving rows go together.", "field_that_would_tilt_every_image_below_the_start_to_first_order_MV_per_cm": 1.6}}, "in_r²SCAN": {"lattice_Å": {"a": 5.266, "b": 5.051, "c": 5.078}, "change_of_polarisation_as_the_wall_passes_by_Berry_phases_µC_per_cm2": 103.9}, "in_PBEsol": {"lattice_Å": {"a": 5.242, "b": 5.034, "c": 5.056}, "change_of_polarisation_as_the_wall_passes_by_Berry_phases_µC_per_cm2": 109.0}, "band_edges": {"about": "On the k-mesh, with the potentials lined up in the middles of the domains.", "r²SCAN+rVV10": {"gap_of_a_single_domain_eV": 4.623, "gap_of_the_cell_with_walls_eV": 4.622, "shifts_of_its_valence_and_conduction_edges_eV": [0.04, 0.04]}, "HSE06": {"gap_of_a_single_domain_eV": 5.751, "gap_of_the_cell_with_walls_eV": 5.75, "shifts_of_its_valence_and_conduction_edges_eV": [0.04, 0.04]}}, "structure_in_r²SCAN+rVV10": {"about": "The atoms within 5.5 Å of the plane where the domains were joined, in Å.", "cell": [[5.063, 0.0, 0.0], [0.0, 7.278, 0.0], [0.0, -1.478, 54.706]], "atoms": ["Zr 2.606 5.424 -4.754", "Hf 2.627 1.668 -4.598", "O 1.809 3.430 -5.174", "O 4.365 4.288 -4.450", "O 1.341 7.289 -4.317", "O 3.871 7.095 -4.548", "Hf 0.055 0.273 -2.689", "Zr 0.105 3.784 -2.645", "O 1.375 2.096 -2.679", "O 3.901 1.908 -2.970", "O 1.848 4.963 -2.938", "O 4.334 5.730 -2.258", "Zr 2.562 1.963 -0.902", "Hf 2.687 5.560 -1.063", "O 1.523 -0.059 -1.250", "O 3.985 0.464 -0.788", "O 1.330 4.008 -0.661", "O 3.885 3.576 -1.054", "Hf -0.020 3.871 0.909", "Zr -0.138 0.248 1.046", "O 0.992 5.841 1.281", "O 3.626 5.379 0.755", "O 1.212 1.838 0.679", "O 3.727 2.264 1.059", "Zr 2.481 5.564 2.699", "Hf 2.434 2.037 2.628", "O 1.157 3.693 2.684", "O 3.696 3.926 2.945", "O 0.723 0.830 2.955", "O 3.260 0.111 2.230", "Hf -0.069 0.394 4.760", "Zr -0.089 4.136 4.600", "O 0.704 2.360 5.196", "O 3.263 1.558 4.418", "O 1.191 5.810 4.348", "O 3.727 6.028 4.557"]}, "run_times": ["r²SCAN+rVV10 relaxation of the unit cell in our DFT code, with starts or steps proposed by the learned potential PET-MAD, and its Berry phases (12 atoms): 67 s on 8 vCPUs (AMD EPYC).", "r²SCAN+rVV10 relaxations and elastic bands of a clean wall in our DFT code, with starts or steps proposed by the learned potential PET-MAD and a rough term for long-range fields (180 atoms): 3,727 s on 16 vCPUs (AMD EPYC).", "r²SCAN+rVV10 single points in our DFT code, with a search for lower electronic states (180 atoms): 1,821 s on 16 vCPUs (AMD EPYC).", "LDA relaxation of the unit cell in our DFT code, with starts or steps proposed by the learned potential PET-MAD, and its Berry phases (12 atoms): 161 s on 8 vCPUs (Intel Xeon).", "LDA single points in our DFT code, with a search for lower electronic states (180 atoms): 327 s on 16 vCPUs (AMD EPYC).", "HSE06 relaxation of the unit cell in our DFT code, with starts or steps proposed by the learned potential PET-MAD (12 atoms): 289 s on 8 vCPUs (Intel Xeon).", "HSE06 single points in our DFT code, with a search for lower electronic states (180 atoms): 12,764 s on 60 vCPUs (Intel Xeon).", "r²SCAN relaxation of the unit cell in our DFT code, with starts or steps proposed by the learned potential PET-MAD, and its Berry phases (12 atoms): 382 s on 8 vCPUs (Intel Xeon).", "r²SCAN relaxations and elastic bands of a clean wall in our DFT code, with starts or steps proposed by the learned potential PET-MAD and a rough term for long-range fields (180 atoms): 4,535 s on 16 vCPUs (AMD EPYC).", "r²SCAN single points in our DFT code, with a search for lower electronic states (180 atoms): 1,677 s on 16 vCPUs (Intel Xeon).", "PBEsol relaxation of the unit cell in our DFT code, with starts or steps proposed by the learned potential PET-MAD, and its Berry phases (12 atoms): 91 s on 8 vCPUs (AMD EPYC).", "PBEsol relaxations and elastic bands of a clean wall in our DFT code, with starts or steps proposed by the learned potential PET-MAD and a rough term for long-range fields (180 atoms): 4,379 s on 16 vCPUs (Intel Xeon).", "PBEsol single points in our DFT code, with a search for lower electronic states (180 atoms): 329 s on 16 vCPUs (AMD EPYC)."]}